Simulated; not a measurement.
{"formula": "C12H14Br2SiZr", "space_group": "C2/c", "property": "electric field gradients and quadrupole couplings", "method": {"name": "r²SCAN+rVV10", "program": "dft", "known_error": "In our tests on 74 crystals, 83 quadrupole couplings of various elements lay typically 10% from the measured ones, and within 25% four times in five, though small ones can be far off."}, "notes": ["The gradients are for atoms at rest. Vzz is the tensor's principal value of largest size. A coupling is the size of eQVzz/h, for the isotope's tabulated quadrupole moment Q (Stone, IAEA, INDC(NDS)-0833, 2021). A site's number counts its element's sites in the structure's order.", "Our tests had no ²H. Where water or a CH₃, NH₃ or NH₄ group turns, a measured coupling is an average, and can be far smaller.", "The remaining notes are on the crystal's structure and ground state.", "In a crystal of molecules, the gap in r²SCAN+rVV10 was typically 35 to 45% narrower than by G₀W₀ in our tests."], "caution": "Some of these results are doubtful; see the notes after them.", "structure": {"cell": {"a": 13.484, "b": 10.039, "c": 10.999, "beta": 112.32}, "sites": [["Zr", "4e", 0, 0.1797, 0.25], ["Si", "4e", 0, 0.5142, 0.25], ["C", "8f", 0.0091, 0.3863, 0.1305], ["C", "8f", 0.0375, 0.1948, 0.4965], ["C", "8f", 0.0745, 0.1956, 0.0684], ["C", "8f", 0.0783, 0.3103, 0.4568], ["C", "8f", 0.1034, 0.3113, 0.1481], ["C", "8f", 0.1264, 0.3891, 0.8178], ["H", "8f", 0.0841, 0.1194, 0.5642], ["H", "8f", 0.1289, 0.1211, 0.0592], ["H", "8f", 0.1253, 0.3189, 0.8931], ["H", "8f", 0.1395, 0.3333, 0.7399], ["H", "8f", 0.1621, 0.3373, 0.4891], ["H", "8f", 0.1842, 0.3387, 0.211], ["H", "8f", 0.1946, 0.4559, 0.8624], ["Br", "8f", 0.1584, 0.0107, 0.3387]], "relaxed_in": "r²SCAN+rVV10", "starting_structure": "a measured one from the Crystallography Open Database"}, "values": {"sites": {"Zr": {"Vzz_1e21_V_per_m2": -1.19, "asymmetry": 0.49, "isotope": "91Zr", "quadrupole_coupling_size_MHz": 5.07, "highest_NQR_line_MHz": 1.46}, "Si": {"Vzz_1e21_V_per_m2": 3.09, "asymmetry": 0.85}, "C1": {"Vzz_1e21_V_per_m2": 3.17, "asymmetry": 0.71}, "C2": {"Vzz_1e21_V_per_m2": 2.57, "asymmetry": 0.19}, "C3": {"Vzz_1e21_V_per_m2": 2.66, "asymmetry": 0.24}, "C4": {"Vzz_1e21_V_per_m2": 2.08, "asymmetry": 0.32}, "C5": {"Vzz_1e21_V_per_m2": 2.05, "asymmetry": 0.29}, "C6": {"Vzz_1e21_V_per_m2": -0.78, "asymmetry": 0.34}, "H1": {"Vzz_1e21_V_per_m2": 2.92, "asymmetry": 0.05, "isotope": "2H", "quadrupole_coupling_size_MHz": 0.202, "highest_NQR_line_MHz": 0.154}, "H2": {"Vzz_1e21_V_per_m2": 2.95, "asymmetry": 0.04, "isotope": "2H", "quadrupole_coupling_size_MHz": 0.204, "highest_NQR_line_MHz": 0.155}, "H3": {"Vzz_1e21_V_per_m2": 2.86, "asymmetry": 0.02, "isotope": "2H", "quadrupole_coupling_size_MHz": 0.197, "highest_NQR_line_MHz": 0.149}, "H4": {"Vzz_1e21_V_per_m2": 2.87, "asymmetry": 0.02, "isotope": "2H", "quadrupole_coupling_size_MHz": 0.198, "highest_NQR_line_MHz": 0.15}, "H5": {"Vzz_1e21_V_per_m2": 2.88, "asymmetry": 0.07, "isotope": "2H", "quadrupole_coupling_size_MHz": 0.199, "highest_NQR_line_MHz": 0.152}, "H6": {"Vzz_1e21_V_per_m2": 2.92, "asymmetry": 0.06, "isotope": "2H", "quadrupole_coupling_size_MHz": 0.202, "highest_NQR_line_MHz": 0.155}, "H7": {"Vzz_1e21_V_per_m2": 2.87, "asymmetry": 0.01, "isotope": "2H", "quadrupole_coupling_size_MHz": 0.198, "highest_NQR_line_MHz": 0.149}, "Br": {"Vzz_1e21_V_per_m2": 17.5, "asymmetry": 0.71, "Vzz_axis": "towards a neighbouring Zr", "isotope": "79Br", "quadrupole_coupling_size_MHz": 130, "highest_NQR_line_MHz": 70.5}}}, "ground_state": {"method": "r²SCAN+rVV10", "program": "dft", "energy_above_hull_meV_per_atom": 107, "magnetic_order": "none"}, "notes_on_the_results": {"notes": ["By Löwdin's projections, Br's p orbital along the axis of Vzz holds 1.69 electrons, and the two across it 1.88 each on average. These counts move charge from anions to cations, so they compare only between sites with like neighbours, and to about 0.03 electron. In our tests an imbalance of under 0.2 electron followed the gradient poorly.", "Where the asymmetry is near 1, Vzz's sign and axis say little."]}, "run_times": {"this_property": ["r²SCAN+rVV10 single point with electric field gradients (60 atoms, 60 k-points): 41 s on 16 vCPUs (Intel Xeon).", "r²SCAN+rVV10 single point (60 atoms, 60 k-points): 47 s on 16 vCPUs (Intel Xeon).", "Together these used 23 vCPU-minutes."]}}